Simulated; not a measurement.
{"material": "amorphous SiO₂/largely crystalline HfO₂ with an oxide layer of 75% Ga and 25% Ba", "family": "dipole layers between amorphous silica and largely crystalline hafnia", "design": {"dopant": "Ga", "codopant": "Ba", "share": 25}, "added_cations_1e14_per_cm2": {"Ba": 1.81, "Ga": 5.44}, "method": "Learned potentials made this structure. NEP89 quenched the two films, and PET-MAD relaxed them, and then, with every mass set to 25 u, melted the middle of the stack at 5000 K, held it at 3200 K for 4.5 ps, cooled it to 1400 K in 9 ps and then to 100 K, and relaxed it. r²SCAN at 500 eV (PAW, Γ point, dipole correction) then relaxed it for up to 12 steps, towards 0.12 eV/Å. Atoms tagged 0 stayed where the potentials put them, and those tagged 2 moved as one body. The undoped stacks' and crystalline oxides' values were calculated beforehand in the DFT code, with the same PAW files. A threshold shift is the vacuum step of a blank, which is the same stack with a layer of HfO₂, less this stack's.", "check_against_measurements": "This method missed its check: for six elements, differences between mean shifts were 0.32 V off, where 0.25 was allowed and predicting no change gives 0.44. That supports a large change's direction, and not its size. The other quantities are unchecked. No measured shift was compared for Ba. No measured shift was compared for Ga.", "limits": "There is no silicon channel, gate metal or fixed charge, and the layer was put at the interface by hand. The potentials have no explicit long-range electrostatics. PET-MAD's energies favour large dipoles more than r²SCAN's do, so it probably exaggerates differences between layers. The slab's free faces can set its gap. The melt's height is fixed by an assumed volume for each oxide, which the added thickness mostly repeats.", "note": "This is one small glass. Its step scatters from glass to glass by 0.6 to 1.2 V, depending on the layer, so only the mean of many is a prediction. A state's shares are as the DFT code divides it among the atoms, and another division would give other shares.", "zero_of_the_shifts": "The blank only adds HfO₂ to HfO₂, which should shift nothing, yet its vacuum step lies 0.26 ± 0.05 V from that of the stack with no layer, for an unknown cause. So the zero of these shifts is unsure by about that much, and those from the blank were mostly more negative than the measured ones.", "threshold_shift_of_all_cells_V": {"mean": -0.39, "standard_error": 0.079, "cells": 128, "mean_from_the_stack_with_no_layer": -0.126}, "r2SCAN": {"vacuum_step_hafnia_less_silica_eV": -0.616, "slab_gap_eV": 3.986, "highest_filled_state_shares": {"O": 0.95, "Si": 0.0, "Hf": 0.05, "Ba": 0.0, "Ga": 0.0}, "lowest_empty_state_shares": {"O": 0.59, "Si": 0.04, "Hf": 0.16, "Ba": 0.02, "Ga": 0.19}, "threshold_shift_V": -1.29, "largest_force_left_eV_per_angstrom": 0.063, "dopants": {"Ba": {"effective_coordination_number": 6.2, "oxygen_bond_angstrom": 2.719, "share_of_its_oxygens_on_Si": 0.5, "share_of_its_oxygens_on_Hf": 0.5}, "Ga": {"effective_coordination_number": 4.23, "oxygen_bond_angstrom": 1.865, "share_of_its_oxygens_on_Si": 0.3, "share_of_its_oxygens_on_Hf": 0.6}}, "Si_O_Si_bridges": 42, "oxygens_on_one_Si": 12, "O_O_bonds": 0}, "structure_from_the_learned_potentials": {"cell_angstrom": [10.5, 10.5, 29.0], "elements": "O O O O O Si O Si O O O O Si O Si O Si O Si O O O O Si O Si Si Si O Si O O O Si O Si Si O Si Si O O Si O O Si O Si O O O O O O O Si Si O O O O Si O O O O O O Si O O Si O Hf O O O O Hf Hf O O Hf O O Hf O O Hf O Hf O O O O O Hf O Hf O O O O O O O Hf O O O Hf Hf Hf O O Hf O Hf Hf O O O Hf Hf Hf O O O O O O Hf Hf Hf O O Hf O O O O O O Hf O Ba O O Ga O O Ga Ga Ga Ga Ga O O O O O Ba O", "tags": "0001011101010110011000000001011011100000001011011100110001011111101111011222212112112211212122221211222212212112211212122211112221121112111112121111111111111111111", "positions_angstrom": [[1.98, 3.914, 8.112], [7.871, 2.614, 8.23], [5.545, 5.747, 6.734], [3.082, 10.116, 10.747], [4.013, 0.08, 6.154], [0.531, 1.294, 12.291], [3.156, 3.194, 10.469], [7.967, 5.134, 11.516], [9.98, 6.447, 5.352], [6.961, 4.54, 12.669], [4.756, 4.007, 8.501], [6.576, 9.057, 15.165], [0.583, 4.335, 8.841], [4.774, 7.688, 10.173], [3.659, 10.078, 12.264], [0.914, 9.46, 9.091], [7.845, 2.907, 6.615], [9.048, 5.89, 12.452], [1.939, 0.12, 9.724], [8.814, 4.104, 6.094], [8.344, 1.584, 5.779], [6.611, 7.559, 8.411], [1.002, 4.284, 5.698], [5.262, 9.753, 6.77], [1.362, 9.98, 6.578], [8.335, 0.04, 6.302], [10.143, 5.045, 6.192], [8.056, 1.085, 12.082], [5.351, 8.254, 6.146], [3.184, 6.046, 16.811], [0.822, 0.084, 13.31], [2.798, 0.661, 8.405], [7.067, 6.072, 10.553], [6.544, 9.156, 11.943], [4.795, 3.516, 13.658], [9.176, 7.733, 5.99], [5.084, 4.227, 6.932], [10.095, 8.07, 7.287], [2.203, 3.553, 6.524], [0.196, 9.522, 7.643], [6.27, 3.27, 6.364], [4.989, 9.603, 8.357], [6.005, 3.238, 12.537], [9.394, 0.018, 7.557], [8.254, 1.416, 10.481], [4.53, 3.914, 10.118], [2.123, 1.965, 6.219], [3.47, 4.515, 14.197], [6.82, 9.256, 10.333], [4.616, 5.351, 10.967], [6.756, 10.362, 6.641], [8.835, 9.25, 5.373], [5.253, 10.048, 12.243], [1.156, 2.73, 12.678], [10.26, 2.956, 9.014], [2.582, 0.539, 6.806], [6.294, 7.138, 6.864], [6.863, 1.904, 12.851], [7.734, 7.048, 6.183], [3.604, 5.792, 15.223], [8.542, 3.984, 10.561], [5.62, 6.623, 11.071], [6.152, 7.591, 12.333], [2.945, 8.824, 13.001], [0.93, 0.975, 10.721], [10.331, 5.324, 7.795], [5.649, 3.054, 10.955], [0.911, 4.951, 10.337], [8.737, 2.697, 9.584], [5.446, 1.387, 16.118], [3.7, 4.014, 6.116], [5.787, 8.604, 9.301], [8.833, 6.999, 15.457], [1.902, 7.313, 22.12], [5.4, 0.63, 23.648], [0.152, 0.944, 21.822], [5.398, 3.438, 23.586], [4.049, 5.058, 17.795], [8.903, 2.063, 22.115], [2.065, 9.724, 14.628], [8.945, 10.382, 20.069], [1.9, 0.631, 23.643], [2.199, 0.948, 18.155], [2.056, 0.942, 16.03], [5.403, 8.691, 23.594], [5.403, 7.314, 22.125], [7.042, 3.024, 17.749], [3.723, 7.475, 17.501], [3.653, 9.979, 23.22], [2.061, 2.129, 19.925], [0.153, 9.981, 23.218], [3.69, 2.409, 17.95], [3.651, 0.945, 21.828], [8.902, 5.878, 23.645], [5.397, 5.877, 23.648], [7.156, 8.722, 21.643], [3.819, 1.584, 15.053], [0.151, 6.197, 21.826], [8.544, 0.873, 18.484], [7.418, 5.478, 18.47], [1.9, 5.877, 23.641], [3.651, 6.198, 21.825], [1.898, 3.438, 23.581], [7.151, 6.198, 21.832], [6.647, 0.366, 18.096], [3.645, 3.467, 21.631], [0.149, 4.727, 23.21], [0.057, 7.622, 17.724], [0.151, 8.718, 21.64], [5.484, 2.425, 19.857], [10.18, 9.029, 19.312], [3.648, 4.727, 23.212], [5.4, 2.063, 22.119], [6.464, 8.17, 17.622], [5.331, 4.95, 19.887], [7.153, 9.98, 23.224], [1.783, 4.631, 19.593], [1.9, 2.062, 22.112], [0.436, 6.177, 19.025], [1.905, 8.689, 23.589], [8.9, 3.439, 23.584], [0.146, 3.468, 21.627], [0.241, 3.172, 19.513], [3.63, 3.798, 19.508], [3.389, 8.61, 19.408], [1.888, 7.365, 19.954], [7.15, 3.472, 21.633], [7.152, 0.948, 21.834], [8.903, 8.69, 23.597], [8.776, 2.552, 19.92], [0.287, 5.538, 14.651], [7.15, 4.728, 23.217], [5.614, 6.461, 18.366], [5.528, 9.771, 16.654], [9.406, 7.242, 19.954], [8.906, 0.632, 23.645], [7.045, 3.889, 19.656], [1.589, 9.85, 19.213], [6.232, 5.95, 16.237], [9.926, 4.566, 18.416], [9.46, 1.588, 12.675], [3.66, 8.721, 21.638], [2.809, 3.35, 15.103], [8.903, 7.317, 22.125], [8.386, 4.121, 15.308], [1.043, 7.04, 12.493], [1.608, 5.824, 17.04], [5.071, 7.621, 19.91], [8.98, 5.541, 14.293], [7.838, 10.004, 12.454], [3.922, 9.934, 15.407], [1.923, 3.916, 11.54], [7.39, 4.597, 16.724], [0.242, 6.888, 16.015], [7.192, 7.569, 15.972], [5.517, 1.848, 17.991], [1.117, 8.156, 15.056], [3.934, 10.198, 18.239], [9.508, 9.979, 17.623], [0.226, 1.82, 18.032], [2.68, 5.011, 12.879], [0.254, 2.988, 15.441], [3.36, 0.874, 13.232]]}, "structure_after_r2SCAN": {"cell_angstrom": [10.5, 10.5, 29.0], "elements": "O O O O O Si O Si O O O O Si O Si O Si O Si O O O O Si O Si Si Si O Si O O O Si O Si Si O Si Si O O Si O O Si O Si O O O O O O O Si Si O O O O Si O O O O O O Si O O Si O Hf O O O O Hf Hf O O Hf O O Hf O O Hf O Hf O O O O O Hf O Hf O O O O O O O Hf O O O Hf Hf Hf O O Hf O Hf Hf O O O Hf Hf Hf O O O O O O Hf Hf Hf O O Hf O O O O O O Hf O Ba O O Ga O O Ga Ga Ga Ga Ga O O O O O Ba O", "tags": "0001011101010110011000000001011011100000001011011100110001011111101111011222212112112211212122221211222212212112211212122211112221121112111112121111111111111111111", "positions_angstrom": [[1.98, 3.914, 8.112], [7.871, 2.614, 8.23], [5.545, 5.747, 6.734], [3.149, 10.066, 10.659], [4.013, 0.08, 6.154], [0.571, 1.213, 12.255], [3.188, 3.08, 10.424], [7.961, 5.093, 11.426], [9.98, 6.447, 5.352], [6.977, 4.498, 12.596], [4.756, 4.007, 8.501], [6.654, 8.772, 14.763], [0.583, 4.335, 8.841], [4.762, 7.638, 10.137], [3.715, 10.007, 12.174], [0.914, 9.46, 9.091], [7.845, 2.907, 6.615], [9.088, 5.85, 12.289], [1.969, 0.094, 9.706], [8.814, 4.104, 6.094], [8.344, 1.584, 5.779], [6.611, 7.559, 8.411], [1.002, 4.284, 5.698], [5.262, 9.753, 6.77], [1.362, 9.98, 6.578], [8.335, 0.04, 6.302], [10.143, 5.045, 6.192], [8.118, 0.984, 12.022], [5.351, 8.254, 6.146], [3.333, 5.841, 16.587], [0.863, -0.026, 13.227], [2.798, 0.661, 8.405], [7.047, 5.994, 10.448], [6.587, 9.061, 11.979], [4.859, 3.372, 13.543], [9.176, 7.733, 5.99], [5.084, 4.227, 6.932], [10.095, 8.07, 7.287], [2.203, 3.553, 6.524], [0.196, 9.522, 7.643], [6.27, 3.27, 6.364], [4.989, 9.603, 8.357], [6.08, 3.156, 12.448], [9.394, 0.018, 7.557], [8.327, 1.316, 10.421], [4.542, 3.847, 10.1], [2.123, 1.965, 6.219], [3.539, 4.367, 14.049], [6.818, 9.19, 10.351], [4.616, 5.288, 10.93], [6.756, 10.362, 6.641], [8.835, 9.25, 5.373], [5.305, 9.978, 12.238], [1.175, 2.654, 12.645], [10.26, 2.956, 9.014], [2.582, 0.539, 6.806], [6.294, 7.138, 6.864], [6.933, 1.827, 12.757], [7.734, 7.048, 6.183], [3.754, 5.664, 15.009], [8.532, 3.899, 10.542], [5.619, 6.557, 11.01], [6.174, 7.483, 12.278], [2.996, 8.728, 12.845], [0.974, 0.951, 10.684], [10.331, 5.324, 7.795], [5.7, 2.994, 10.874], [0.944, 4.917, 10.327], [8.755, 2.636, 9.566], [5.656, 1.158, 15.799], [3.7, 4.014, 6.116], [5.775, 8.592, 9.304], [8.968, 6.78, 15.228], [2.133, 7.033, 21.808], [5.63, 0.35, 23.336], [0.382, 0.664, 21.51], [5.629, 3.157, 23.274], [4.216, 4.828, 17.523], [9.134, 1.783, 21.803], [2.129, 9.573, 14.497], [9.145, 10.108, 19.768], [2.13, 0.351, 23.331], [2.41, 0.682, 17.924], [2.163, 0.749, 15.847], [5.634, 8.41, 23.282], [5.634, 7.034, 21.812], [7.255, 2.757, 17.443], [3.882, 7.255, 17.256], [3.884, 9.699, 22.907], [2.304, 1.87, 19.628], [0.384, 9.701, 22.906], [3.915, 2.148, 17.6], [3.882, 0.665, 21.516], [9.133, 5.598, 23.333], [5.628, 5.597, 23.336], [7.387, 8.442, 21.331], [3.927, 1.453, 14.929], [0.382, 5.917, 21.514], [8.772, 0.601, 18.188], [7.622, 5.222, 18.148], [2.131, 5.597, 23.329], [3.882, 5.918, 21.513], [2.129, 3.158, 23.268], [7.382, 5.918, 21.52], [6.888, 0.084, 17.721], [3.876, 3.187, 21.318], [0.38, 4.446, 22.898], [0.221, 7.364, 17.48], [0.382, 8.438, 21.328], [5.714, 2.144, 19.537], [10.392, 8.763, 19.037], [3.878, 4.447, 22.9], [5.631, 1.783, 21.807], [6.593, 7.916, 17.256], [5.556, 4.668, 19.577], [7.384, 9.7, 22.912], [2.005, 4.354, 19.291], [2.131, 1.782, 21.8], [0.646, 5.908, 18.764], [2.136, 8.408, 23.277], [9.131, 3.159, 23.272], [0.377, 3.188, 21.315], [0.454, 2.91, 19.226], [3.855, 3.534, 19.198], [3.622, 8.357, 19.129], [2.116, 7.096, 19.651], [7.38, 3.192, 21.321], [7.383, 0.668, 21.522], [9.134, 8.41, 23.285], [8.993, 2.278, 19.618], [0.436, 5.331, 14.421], [7.381, 4.448, 22.905], [5.816, 6.197, 18.066], [5.696, 9.544, 16.304], [9.602, 6.975, 19.677], [9.137, 0.351, 23.333], [7.272, 3.62, 19.348], [1.813, 9.575, 18.939], [6.37, 5.661, 15.921], [10.129, 4.299, 18.137], [9.506, 1.501, 12.628], [3.891, 8.441, 21.326], [2.895, 3.222, 14.986], [9.134, 7.037, 21.813], [8.534, 3.877, 15.003], [1.126, 6.941, 12.296], [1.764, 5.594, 16.808], [5.308, 7.349, 19.607], [9.137, 5.331, 14.072], [7.906, 9.913, 12.42], [4.032, 9.777, 15.184], [1.942, 3.8, 11.477], [7.545, 4.336, 16.423], [0.38, 6.668, 15.779], [7.275, 7.295, 15.607], [5.747, 1.56, 17.692], [1.234, 7.956, 14.843], [4.168, 9.961, 17.977], [9.761, 9.733, 17.326], [0.433, 1.546, 17.787], [2.741, 4.885, 12.756], [0.368, 2.798, 15.341], [3.373, 0.804, 13.112]]}, "run_times": ["melt and quench of 2 cells with the learned potential PET-MAD, 64 runs (163 atoms): 2,168 to 7,586 s each on 4 vCPUs (AMD EPYC, Intel Xeon).", "r²SCAN relaxation, 128 runs (163 atoms): 116 to 710 s each on 16 vCPUs (AMD EPYC, Intel Xeon).", "HSE06 single point, 4 runs (163 atoms): 454 to 679 s each on 16 vCPUs (AMD EPYC)."]}